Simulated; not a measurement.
{"formula": "Sr3Zn3Ga8", "space_group": "Immm", "property": "plasma frequency and Fermi velocity", "method": {"name": "r²SCAN", "program": "The DFT code and BoltzTraP2 26.3.1", "known_error": "In our tests on 28 metals, its plasma frequencies missed the measured ones by 13% in the median and were mostly too high, most of all in the magnets Fe and FeSn, at 1.7 and 2.6 times the measured."}, "notes": ["BoltzTraP2 interpolated the bands from 2236 irreducible k-points. The sums over the Fermi surface are at 300 K, without spin–orbit coupling. The plasma frequency is Drude's, unscreened. All electrons are taken to have one mean free path λ, which isn't calculated. Correlations that make electrons heavier are left out."], "values": {"plasma_frequency_eV": 3.94, "rms_fermi_velocity_1e5_m_per_s": 7.09, "resistivity_times_mean_free_path_1e-16_ohm_m2": 23.8, "lowest_plasma_frequency_eV": 2.99, "highest_plasma_frequency_eV": 4.57, "resistivity_times_mean_free_path_along_best_axis_1e-16_ohm_m2": 19.5, "resistivity_times_mean_free_path_along_worst_axis_1e-16_ohm_m2": 36.2}, "structure": {"cell": {"a": 4.439, "b": 9.781, "c": 13.189}, "sites": [["Sr", "2a", 0, 0, 0], ["Sr", "4i", 0, 0, 0.3043], ["Zn", "2d", 0.5, 0, 0.5], ["Zn", "4h", 0, 0.197, 0.5], ["Ga", "8l", 0, 0.2789, 0.1443], ["Ga", "8l", 0, 0.364, 0.3422]], "relaxed_in": "r²SCAN", "starting_structure": "a calculated one from the Alexandria database"}, "ground_state": {"method": "r²SCAN", "program": "dft", "energy_above_hull_meV_per_atom": 81, "magnetic_order": "none"}, "notes_on_the_results": {"notes": ["The plasma frequency is 4.57 eV along c, 4.10 along a and 2.99 along b, with a root mean square of 3.94. On their own k-mesh, these sums have 0.24 states per eV and atom at the Fermi level.", "The resistivity times λ is 19.5 × 10⁻¹⁶ Ω m² along c, 21.2 along a and 36.2 along b, with a harmonic mean of 23.8."]}, "run_times": {"this_property": ["r²SCAN single point with band energies, 9 runs (14 atoms, 160 k-points): from 16 s (bands at 54 k-points) to 90 s (bands at 2,236 k-points) on 16 vCPUs, summing to 6.0 min.", "BoltzTraP2, band interpolation and Boltzmann transport, 5 runs (14 atoms): from 4 s (5 bands, 54 irreducible k-points) to 26 s (7 bands, 2,236 irreducible k-points) on 4 vCPUs (Intel Xeon), summing to 52 s.", "Together these used 1.7 vCPU-hours."]}}